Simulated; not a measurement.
{"subject": "A step of wet etching: the Sc–O bond of Sc(OH)₂(H₂O)–OSc(OH)₂(H₂O), attacked in water by H₂O₂, keeping its O–O bond, with 3 further water molecules", "context": "The cluster is a free molecule that stands for one site of Sc₂O₃, with no lattice to hold it. A metal starts with at most four neighbours here, fewer than it has in many solids, and so may react far more easily than its film. Its levels include its uptake of water, which is taken to be fast, so they aren't like for like with a nonmetal's. It can take up only the case's own few waters, which it shares with any second metal, so it may still have too few. The etchant is met in peroxide baths. Clusters and etchants are crossed systematically, so this needn't be a workable etch, and one step's rate isn't a film's etch rate.", "cluster_smiles": "[OH][Sc]([OH])(<-[OH2])[O:2][Sc:1]([OH])([OH])<-[OH2]", "etchant_smiles": "[OH:3]O", "numbered_atoms": "1 is the centre, 2 leaves it, and 3 or an atom like it attacks. Protons on N, O, S and halogens are free to move, so the names are of the starting forms.", "total_charge": 0, "method": {"search": "A learned potential (OrbMol-v2), with a correction for the solvent that we fitted to DFT, searched at random for the complexes, intermediates and saddles, with protons passing directly or by way of the other molecules. It kept only paths on which the named etchant breaks the named bond, though a water may bind the centre too, and which leave the cluster's other bonds whole. So an attack by another of the molecules, on another bond or on a capping group may be faster. It also left out structures with a further bridge to a metal, which can be much lower. Most of that search ran on a quicker network that we taught to copy the potential, which then refined the lowest. A second search tried more of the waters on each metal, and other ways of sharing them and their protons, at the minima and saddles of the likelier paths, and a third did so again at those that then seemed to decide the barrier. DFT converged those that seemed clearly lower, and ωB97M-V chose among them. B3LYP-D4 binds each of a metal's ligands about 10 kJ/mol more weakly than ωB97M-V. That, and its liking for H₃O⁺, were then allowed for in choosing those forms, the paths and the side wells. All structures are closed shells, so no path by way of radicals, or of the solid's own electrons and holes, was searched.", "structures_and_vibrations": "B3LYP-D4 in PySCF, in a C-PCM continuum of water with SMD's radii (but at least 2 Å for metals), then converged the lowest candidates, followed each saddle downhill to both its ends by relaxations in short steps, and gave the vibrations, by differences of its forces. Its basis is def2-SVP on H to F, and def2-TZVP on heavier atoms without the main groups' f functions, with diffuse functions on N, chalcogens and halogens. Every structure, vibration and energy here is from DFT or beyond. ", "energies": "Final energies are single points by PySCF, in the def2-TZVPD basis with density fitting, in SMD's continuum of water at 25 °C, with SMD18's radii for Br and I and at least 2 Å for each metal. Elements past Kr have def2's scalar-relativistic core potentials, and there is no other relativity, no spin–orbit coupling and no counterpoise correction. The second continuum is C-PCM, with 1.2 times the van der Waals radii (1.32 Å for H, and at least 2.4 Å for metals) and no surface tensions. The values in a vacuum are on the same structures. There most ions with two or more negative charges don't bind their last electrons, which only the basis holds in. CCSD(T) is a composite estimate of its basis limit in a vacuum, with ωB97M-V's solvation energy added: Hartree–Fock in quadruple zeta, MP2's correlation extrapolated from triple and quadruple zeta (both by PySCF), and Psi4's DLPNO-CCSD(T) less its local MP2 in triple zeta, with its normal cut-offs, but for a tight one on pairs and looser ones on triples. The bases are jun-cc-pV(n+d)Z for H, B to F and Al to Cl, cc-pwCVnZ for the d block, and aug-cc-pwCVnZ less its highest diffuse shell for the heavier p block, with core potentials from Cu on. The d block's outer cores and the heavier p block's d shells are correlated, and other cores are frozen. On 14 small reactions of ours, the local approximation was 0.014 eV (0.6% of their mean size) from canonical CCSD(T) on average, and at most 0.04 eV (3%), and bound every complex a little too weakly.", "charges_and_bond_orders": "Charges, Wiberg's bond orders (both in intrinsic atomic orbitals) and frontier levels are ωB97M-V's in SMD. Atoms are numbered by their lines in that point's own structure, and angles are in degrees.", "free_energies": "A free energy adds to each method's energy the zero-point and thermal terms of a rigid rotor and harmonic oscillator, with Grimme's free-rotor entropy for soft modes, at 1 mol/L. Each state is the lowest arrangement that was found for it, with no symmetry number or entropy of conformers, so values are for one bond. Changes of conformer and of hydrogen bonds, the moves of protons away from an intermediate's centre or within the reactants' and products' complexes, and a metal's uptake of water are all taken to be fast.", "barriers_and_rates": "The barrier is the largest rise in free energy along the path, from the separate reactants, their complex, or any intermediate that is reached before that rise's top. B3LYP-D4, with estimated thermal terms, judges which minima off the path are so reached. But where such a minimum seemed deep enough to raise the barrier, and its way in lay within about 30 kJ/mol of that top, ωB97M-V at 25 °C settles it for all methods. Every method's barrier is along the path that is lowest by ωB97M-V, which needn't be its own lowest. Rates are Eyring's, with no tunnelling or recrossing. The continuum is that of pure water at 25 °C at every temperature, which is a rough stand-in for a hot or concentrated bath, and its own entropy is counted in the energy. Bringing molecules together costs a gas's entropy here, so a barrier from the separate reactants probably grows too fast with temperature, by roughly 15 kJ/mol in 100 K, and these rates give no reliable activation energy."}, "known_errors": "These calculations missed their check against measurements, in every method. On 31 measured rates of molecules in water, ωB97M-V's barriers are 13 kJ/mol (17%) off on average, which is over a hundredfold in rate. It orders 49 of 53 clearly different pairs of molecules' rates rightly, but its differences are about as far off as the measured ones are large. Against 19 etch rates of Si, Ge and their compounds, each taken as one site's barrier, it's 27 kJ/mol (30%) off, and orders only 16 of 21 clear pairs rightly, so it doesn't predict selectivities. Its 22 activation energies are 30 kJ/mol (51%) too low on average. No molecule tested an oxidation, fluoride's attack on Si, or any bond of Si or Ge but Si–O, and nothing tested HfO₂, ZrO₂, a low-k film or any III–V compound but AlN. For metals, ωB97M-V's barriers are 15 kJ/mol (29%) too low on average for eight exchanges on dissolved Al and Ga. Against nine etch rates of metals' oxides they are 44 (54%) too low, and order only 8 of 14 clear pairs rightly. In our own tests, three new searches in place of the one, with an earlier and less thorough way of following them up, moved 102 barriers by 4 kJ/mol (6%) on average, 13 of them by over 10, and by at most 26. Converging and vibrating the structures again in a triple-zeta basis on every atom moved 21 smaller cases' barriers by 1.2 kJ/mol (1.4%) on average, and by at most 4. The forces leave out the grid's response. Adding it, on a finer grid, moved 34 structures' free energies by 0.3 kJ/mol on average (0.4% of a typical barrier), and by at most 3.", "separate_reactants": {"about": "The zero of every level is the cluster alone at 1 mol/L, and the etchant together with its waters at 1 mol/L, each in the continuum. The cluster's form has OH(Sc) and OH(Sc)(Sc) in place of the named form's O(Sc)(Sc) and OH₂(Sc), since none was found that is clearly lower by ωB97M-V. Its metal has taken up no more water there, so the other levels include any that it then binds.", "cluster": {"centre": "Sc6", "centre's_charge": 1.46, "centre's_neighbours": [{"atoms": "Sc6–O5", "group": "OH(Sc), which leaves", "length_ang": 2.069, "bond_order": 0.47, "charge": -0.84, "hydrogen_bonds_accepted": 0}, {"atoms": "Sc6–O7", "group": "OH", "length_ang": 1.958, "bond_order": 0.78, "charge": -0.93, "hydrogen_bonds_accepted": 0, "angle_from_the_leaving_atom": 110}, {"atoms": "Sc6–O8", "group": "OH", "length_ang": 1.951, "bond_order": 0.78, "charge": -0.93, "hydrogen_bonds_accepted": 0, "angle_from_the_leaving_atom": 111}, {"atoms": "Sc6–O9", "group": "OH", "length_ang": 2.017, "bond_order": 0.59, "charge": -0.88, "hydrogen_bonds_accepted": 1, "angle_from_the_leaving_atom": 100}], "highest_filled_eV": -10.714, "lowest_empty_eV": 0.479, "imaginary_modes_counted_as_real_per_cm": ["23i"]}, "etchant_with_its_waters": {"molecules": "H₂O₂ + 3 H₂O", "highest_filled_eV": -10.452}}, "mechanism": "binding first: the metal takes a new group, beside its waters or in place of one, and the bond breaks afterwards", "lowest_path_found": [{"point": "the reactants' complex", "molecules": "Sc₂H₁₄O₁₀ + H₂O₂", "free_energy_at_25_C_kJ_per_mol": {"ωB97M-V": -71.0, "PBE0-D3(BJ)": -55.3, "r²SCAN-D4": -74.7, "LC-ωPBE-D3(BJ)": -61.1, "ωB97M-V in C-PCM": -92.0}, "energy_without_thermal_terms_by_ωB97M-V_kJ_per_mol": -159.8, "centre": "Sc6", "centre's_charge": 1.4, "centre's_neighbours": [{"atoms": "Sc6–O5", "group": "OH(Sc), which leaves", "length_ang": 2.096, "bond_order": 0.46, "charge": -0.84, "hydrogen_bonds_accepted": 0}, {"atoms": "Sc6–O7", "group": "OH", "length_ang": 2.031, "bond_order": 0.54, "charge": -0.87, "hydrogen_bonds_accepted": 2, "angle_from_the_leaving_atom": 104}, {"atoms": "Sc6–O12", "group": "OH", "length_ang": 1.979, "bond_order": 0.77, "charge": -0.92, "hydrogen_bonds_accepted": 0, "angle_from_the_leaving_atom": 137}, {"atoms": "Sc6–O13", "group": "OH", "length_ang": 2.031, "bond_order": 0.61, "charge": -0.88, "hydrogen_bonds_accepted": 1, "angle_from_the_leaving_atom": 88}, {"atoms": "Sc6–O14", "group": "OH₂", "length_ang": 2.275, "bond_order": 0.28, "charge": -0.74, "hydrogen_bonds_accepted": 0, "angle_from_the_leaving_atom": 80}]}, {"point": "saddle 1", "what": "Between the two ends of its descents, Sc6–O11 forms.", "unstable_mode_per_cm": "93i", "that_mode_mostly_changes": ["Sc6–O11"], "free_energy_at_25_C_kJ_per_mol": {"ωB97M-V": -56.5, "PBE0-D3(BJ)": -32.7, "r²SCAN-D4": -58.8, "LC-ωPBE-D3(BJ)": -41.8, "ωB97M-V in C-PCM": -83.2}, "energy_without_thermal_terms_by_ωB97M-V_kJ_per_mol": -147.8, "centre": "Sc6", "centre's_charge": 1.36, "centre's_neighbours": [{"atoms": "Sc6–O5", "group": "OH(Sc), which leaves", "length_ang": 2.115, "bond_order": 0.43, "charge": -0.85, "hydrogen_bonds_accepted": 0}, {"atoms": "Sc6–O7", "group": "OH", "length_ang": 2.071, "bond_order": 0.53, "charge": -0.87, "hydrogen_bonds_accepted": 2, "angle_from_the_leaving_atom": 85}, {"atoms": "Sc6–O9", "group": "OH₂", "length_ang": 2.277, "bond_order": 0.27, "charge": -0.71, "hydrogen_bonds_accepted": 0, "angle_from_the_leaving_atom": 87}, {"atoms": "Sc6–O11", "group": "OH(O)", "length_ang": 2.766, "bond_order": 0.12, "charge": -0.43, "hydrogen_bonds_accepted": 0, "angle_from_the_leaving_atom": 74}, {"atoms": "Sc6–O12", "group": "OH", "length_ang": 2.046, "bond_order": 0.56, "charge": -0.92, "hydrogen_bonds_accepted": 1, "angle_from_the_leaving_atom": 140}, {"atoms": "Sc6–O13", "group": "OH", "length_ang": 1.971, "bond_order": 0.78, "charge": -0.91, "hydrogen_bonds_accepted": 0, "angle_from_the_leaving_atom": 111}]}, {"point": "intermediate 1", "what": "an intermediate with the bond whole, and a new group other than water on the metal", "molecules": "Sc₂H₁₆O₁₂", "free_energy_at_25_C_kJ_per_mol": {"ωB97M-V": -78.2, "PBE0-D3(BJ)": -53.1, "r²SCAN-D4": -77.3, "LC-ωPBE-D3(BJ)": -64.9, "ωB97M-V in C-PCM": -100.5}, "energy_without_thermal_terms_by_ωB97M-V_kJ_per_mol": -149.2, "centre": "Sc6", "centre's_charge": 1.32, "centre's_neighbours": [{"atoms": "Sc6–O5", "group": "OH(Sc), which leaves", "length_ang": 2.103, "bond_order": 0.46, "charge": -0.82, "hydrogen_bonds_accepted": 0}, {"atoms": "Sc6–O7", "group": "OH", "length_ang": 1.991, "bond_order": 0.73, "charge": -0.94, "hydrogen_bonds_accepted": 0, "angle_from_the_leaving_atom": 98}, {"atoms": "Sc6–O9", "group": "OH₂", "length_ang": 2.29, "bond_order": 0.27, "charge": -0.71, "hydrogen_bonds_accepted": 0, "angle_from_the_leaving_atom": 168}, {"atoms": "Sc6–O11", "group": "OH(O)", "length_ang": 2.386, "bond_order": 0.22, "charge": -0.42, "hydrogen_bonds_accepted": 0, "angle_from_the_leaving_atom": 86}, {"atoms": "Sc6–O12", "group": "OH", "length_ang": 2.072, "bond_order": 0.54, "charge": -0.92, "hydrogen_bonds_accepted": 1, "angle_from_the_leaving_atom": 94}, {"atoms": "Sc6–O13", "group": "OH", "length_ang": 2.06, "bond_order": 0.54, "charge": -0.89, "hydrogen_bonds_accepted": 1, "angle_from_the_leaving_atom": 93}]}, {"point": "saddle 2", "what": "Between the two ends of its descents, H26 moves from O11 to O3.", "unstable_mode_per_cm": "497i", "that_mode_mostly_changes": ["O3–H26", "O11–H26"], "free_energy_at_25_C_kJ_per_mol": {"ωB97M-V": -86.1, "PBE0-D3(BJ)": -62.4, "r²SCAN-D4": -88.9, "LC-ωPBE-D3(BJ)": -74.3, "ωB97M-V in C-PCM": -112.4}, "energy_without_thermal_terms_by_ωB97M-V_kJ_per_mol": -148.1, "note": "By ωB97M-V, with the thermal terms, it lies under a neighbouring minimum, and so is no barrier from that side.", "centre": "Sc6", "centre's_charge": 1.34, "centre's_neighbours": [{"atoms": "Sc6–O5", "group": "OH(Sc), which leaves", "length_ang": 2.088, "bond_order": 0.49, "charge": -0.82, "hydrogen_bonds_accepted": 0}, {"atoms": "Sc6–O7", "group": "OH", "length_ang": 2.032, "bond_order": 0.61, "charge": -0.92, "hydrogen_bonds_accepted": 1, "angle_from_the_leaving_atom": 95}, {"atoms": "Sc6–O9", "group": "OH₂", "length_ang": 2.271, "bond_order": 0.28, "charge": -0.71, "hydrogen_bonds_accepted": 0, "angle_from_the_leaving_atom": 165}, {"atoms": "Sc6–O11", "group": "OH(O)", "length_ang": 2.27, "bond_order": 0.28, "charge": -0.48, "hydrogen_bonds_accepted": 0, "angle_from_the_leaving_atom": 90}, {"atoms": "Sc6–O12", "group": "OH", "length_ang": 1.983, "bond_order": 0.75, "charge": -0.93, "hydrogen_bonds_accepted": 0, "angle_from_the_leaving_atom": 101}, {"atoms": "Sc6–O13", "group": "OH₂", "length_ang": 2.212, "bond_order": 0.32, "charge": -0.75, "hydrogen_bonds_accepted": 0, "angle_from_the_leaving_atom": 85}], "other_changing_bonds": [{"atoms": "O3–H26", "length_ang": 1.241, "bond_order": 0.39}, {"atoms": "O11–H26", "length_ang": 1.175, "bond_order": 0.44}]}, {"point": "intermediate 2", "what": "an intermediate with the bond whole, and a new group other than water on the metal", "molecules": "Sc₂H₁₄O₁₁ + H₂O", "free_energy_at_25_C_kJ_per_mol": {"ωB97M-V": -88.4, "PBE0-D3(BJ)": -67.4, "r²SCAN-D4": -93.5, "LC-ωPBE-D3(BJ)": -75.2, "ωB97M-V in C-PCM": -110.5}, "energy_without_thermal_terms_by_ωB97M-V_kJ_per_mol": -170.3, "centre": "Sc6", "centre's_charge": 1.34, "centre's_neighbours": [{"atoms": "Sc6–O5", "group": "OH(Sc), which leaves", "length_ang": 2.1, "bond_order": 0.47, "charge": -0.82, "hydrogen_bonds_accepted": 0}, {"atoms": "Sc6–O7", "group": "OH₂", "length_ang": 2.277, "bond_order": 0.28, "charge": -0.71, "hydrogen_bonds_accepted": 0, "angle_from_the_leaving_atom": 171}, {"atoms": "Sc6–O9", "group": "OH", "length_ang": 1.983, "bond_order": 0.75, "charge": -0.93, "hydrogen_bonds_accepted": 0, "angle_from_the_leaving_atom": 95}, {"atoms": "Sc6–O10", "group": "OH(O)", "length_ang": 2.236, "bond_order": 0.25, "charge": -0.45, "hydrogen_bonds_accepted": 0, "angle_from_the_leaving_atom": 91}, {"atoms": "Sc6–O11", "group": "O(O)", "length_ang": 2.043, "bond_order": 0.53, "charge": -0.59, "hydrogen_bonds_accepted": 0, "angle_from_the_leaving_atom": 96}, {"atoms": "Sc6–O12", "group": "OH", "length_ang": 2.084, "bond_order": 0.47, "charge": -0.88, "hydrogen_bonds_accepted": 2, "angle_from_the_leaving_atom": 89}]}, {"point": "saddle 3", "what": "Between the two ends of its descents, Sc6–O5 breaks.", "unstable_mode_per_cm": "87i", "that_mode_mostly_changes": ["O5–Sc6"], "free_energy_at_25_C_kJ_per_mol": {"ωB97M-V": -44.2, "PBE0-D3(BJ)": -34.9, "r²SCAN-D4": -60.3, "LC-ωPBE-D3(BJ)": -34.1, "ωB97M-V in C-PCM": -72.3}, "energy_without_thermal_terms_by_ωB97M-V_kJ_per_mol": -130.4, "centre": "Sc6", "centre's_charge": 1.4, "centre's_neighbours": [{"atoms": "Sc6–O5", "group": "OH(Sc), which leaves", "length_ang": 3.01, "bond_order": 0.07, "charge": -0.85, "hydrogen_bonds_accepted": 1}, {"atoms": "Sc6–O7", "group": "OH", "length_ang": 1.945, "bond_order": 0.84, "charge": -0.89, "hydrogen_bonds_accepted": 0, "angle_from_the_leaving_atom": 156}, {"atoms": "Sc6–O10", "group": "O(O)", "length_ang": 2.041, "bond_order": 0.49, "charge": -0.55, "hydrogen_bonds_accepted": 1, "angle_from_the_leaving_atom": 93}, {"atoms": "Sc6–O11", "group": "OH(O)", "length_ang": 2.174, "bond_order": 0.31, "charge": -0.44, "hydrogen_bonds_accepted": 0, "angle_from_the_leaving_atom": 83}, {"atoms": "Sc6–O12", "group": "OH", "length_ang": 2.006, "bond_order": 0.64, "charge": -0.89, "hydrogen_bonds_accepted": 1, "angle_from_the_leaving_atom": 76}, {"atoms": "Sc6–O14", "group": "OH₂", "length_ang": 2.175, "bond_order": 0.33, "charge": -0.76, "hydrogen_bonds_accepted": 0, "angle_from_the_leaving_atom": 55}]}, {"point": "the products' complex", "molecules": "ScH₈O₆⁻ + ScH₈O₆⁺", "free_energy_at_25_C_kJ_per_mol": {"ωB97M-V": -62.0, "PBE0-D3(BJ)": -45.7, "r²SCAN-D4": -75.0, "LC-ωPBE-D3(BJ)": -51.2, "ωB97M-V in C-PCM": -85.8}, "energy_without_thermal_terms_by_ωB97M-V_kJ_per_mol": -125.1, "centre": "Sc6", "centre's_charge": 1.38, "centre's_neighbours": [{"atoms": "Sc6–O5", "group": "OH(Sc), which leaves", "length_ang": 3.973, "bond_order": 0, "charge": -0.87, "hydrogen_bonds_accepted": 1}, {"atoms": "Sc6–O7", "group": "OH₂", "length_ang": 2.153, "bond_order": 0.36, "charge": -0.77, "hydrogen_bonds_accepted": 0}, {"atoms": "Sc6–O8", "group": "OH₂", "length_ang": 2.14, "bond_order": 0.41, "charge": -0.75, "hydrogen_bonds_accepted": 0}, {"atoms": "Sc6–O10", "group": "O(O)", "length_ang": 2.008, "bond_order": 0.59, "charge": -0.58, "hydrogen_bonds_accepted": 0}, {"atoms": "Sc6–O11", "group": "OH(O)", "length_ang": 2.179, "bond_order": 0.29, "charge": -0.46, "hydrogen_bonds_accepted": 0}, {"atoms": "Sc6–O13", "group": "OH₂", "length_ang": 2.256, "bond_order": 0.29, "charge": -0.7, "hydrogen_bonds_accepted": 0}, {"atoms": "Sc6–O14", "group": "OH", "length_ang": 1.968, "bond_order": 0.79, "charge": -0.91, "hydrogen_bonds_accepted": 0}]}], "barrier": {"at_25_C_kJ_per_mol": {"ωB97M-V": 49.5, "PBE0-D3(BJ)": 41.3, "r²SCAN-D4": 44.5, "LC-ωPBE-D3(BJ)": 47.4, "ωB97M-V in C-PCM": 42.4}, "range_over_the_methods_kJ_per_mol": 8.2, "that_range_as_percent_of_ωB97M-V's_barrier": 17, "by_ωB97M-V_it_runs": "from intermediate 3, a side well that is reached more easily than that top, to saddle 3", "its_parts_by_ωB97M-V_kJ_per_mol": {"energy_in_a_vacuum": -8.1, "the_continuum": 49.3, "zero_point_energy": 2.6, "thermal_enthalpy": -5.6, "minus_T_times_entropy": 11.4}, "the_same_rise_by_the_structures'_B3LYP-D4_kJ_per_mol": 44.9}, "rates": [{"celsius": 25, "barrier_by_ωB97M-V_kJ_per_mol": 49.5, "log10_of_the_rate_per_second_with_1_mol_per_L_of_etchant": {"ωB97M-V": 4.1, "PBE0-D3(BJ)": 5.6, "r²SCAN-D4": 5.0, "LC-ωPBE-D3(BJ)": 4.5, "ωB97M-V in C-PCM": 5.4}}, {"celsius": 80, "barrier_by_ωB97M-V_kJ_per_mol": 51.0, "log10_of_the_rate_per_second_with_1_mol_per_L_of_etchant": {"ωB97M-V": 5.3, "PBE0-D3(BJ)": 6.5, "r²SCAN-D4": 6.0, "LC-ωPBE-D3(BJ)": 5.6, "ωB97M-V in C-PCM": 6.4}}], "another_path": {"mechanism": "binding first: the metal takes a new group, beside its waters or in place of one, and the bond breaks afterwards", "points": ["the reactants' complex", "saddle 1", "intermediate 1", "saddle 2", "intermediate 2", {"point": "saddle 4", "what": "Between the two ends of its descents, Sc6–O11 goes from 2.28 to 2.06 Å, H18 moves from O12 to O8 and H25 moves from O11 to O12.", "unstable_mode_per_cm": "307i", "that_mode_mostly_changes": ["O12–H18", "O12–H25", "O8–H18"], "free_energy_at_25_C_kJ_per_mol": {"ωB97M-V": -62.6, "PBE0-D3(BJ)": -49.8, "r²SCAN-D4": -79.1, "LC-ωPBE-D3(BJ)": -53.7, "ωB97M-V in C-PCM": -85.1}, "energy_without_thermal_terms_by_ωB97M-V_kJ_per_mol": -133.9, "centre": "Sc6", "centre's_charge": 1.38, "centre's_neighbours": [{"atoms": "Sc6–O5", "group": "OH(Sc), which leaves", "length_ang": 2.099, "bond_order": 0.47, "charge": -0.83, "hydrogen_bonds_accepted": 0}, {"atoms": "Sc6–O7", "group": "OH₂", "length_ang": 2.187, "bond_order": 0.33, "charge": -0.75, "hydrogen_bonds_accepted": 0, "angle_from_the_leaving_atom": 83}, {"atoms": "Sc6–O8", "group": "OH₂", "length_ang": 2.185, "bond_order": 0.37, "charge": -0.79, "hydrogen_bonds_accepted": 0, "angle_from_the_leaving_atom": 168}, {"atoms": "Sc6–O10", "group": "O(O)", "length_ang": 2.012, "bond_order": 0.6, "charge": -0.57, "hydrogen_bonds_accepted": 0, "angle_from_the_leaving_atom": 98}, {"atoms": "Sc6–O11", "group": "OH(O)", "length_ang": 2.206, "bond_order": 0.29, "charge": -0.47, "hydrogen_bonds_accepted": 0, "angle_from_the_leaving_atom": 96}, {"atoms": "Sc6–O14", "group": "OH", "length_ang": 2.017, "bond_order": 0.62, "charge": -0.89, "hydrogen_bonds_accepted": 1, "angle_from_the_leaving_atom": 92}], "other_changing_bonds": [{"atoms": "O8–H18", "length_ang": 1.101, "bond_order": 0.54}, {"atoms": "O11–H25", "length_ang": 1.08, "bond_order": 0.57}, {"atoms": "O12–H18", "length_ang": 1.363, "bond_order": 0.31}, {"atoms": "O12–H25", "length_ang": 1.409, "bond_order": 0.28}]}, {"point": "intermediate 3", "what": "an intermediate with the bond whole, and a new group other than water on the metal", "molecules": "Sc₂H₁₄O₁₁ + H₂O", "free_energy_at_25_C_kJ_per_mol": {"ωB97M-V": -93.6, "PBE0-D3(BJ)": -76.2, "r²SCAN-D4": -104.8, "LC-ωPBE-D3(BJ)": -81.5, "ωB97M-V in C-PCM": -114.8}, "energy_without_thermal_terms_by_ωB97M-V_kJ_per_mol": -171.5, "centre": "Sc6", "centre's_charge": 1.34, "centre's_neighbours": [{"atoms": "Sc6–O5", "group": "OH(Sc), which leaves", "length_ang": 2.103, "bond_order": 0.47, "charge": -0.83, "hydrogen_bonds_accepted": 0}, {"atoms": "Sc6–O7", "group": "OH₂", "length_ang": 2.275, "bond_order": 0.28, "charge": -0.71, "hydrogen_bonds_accepted": 0, "angle_from_the_leaving_atom": 163}, {"atoms": "Sc6–O9", "group": "OH₂", "length_ang": 2.203, "bond_order": 0.32, "charge": -0.76, "hydrogen_bonds_accepted": 0, "angle_from_the_leaving_atom": 83}, {"atoms": "Sc6–O10", "group": "O(O)", "length_ang": 2.026, "bond_order": 0.53, "charge": -0.57, "hydrogen_bonds_accepted": 1, "angle_from_the_leaving_atom": 98}, {"atoms": "Sc6–O11", "group": "O(O)", "length_ang": 2.073, "bond_order": 0.43, "charge": -0.58, "hydrogen_bonds_accepted": 1, "angle_from_the_leaving_atom": 100}, {"atoms": "Sc6–O12", "group": "OH", "length_ang": 1.996, "bond_order": 0.73, "charge": -0.94, "hydrogen_bonds_accepted": 0, "angle_from_the_leaving_atom": 96}], "imaginary_modes_counted_as_real_per_cm": ["31i"]}, {"point": "saddle 5", "what": "Between the two ends of its descents, Sc6–O5 breaks.", "unstable_mode_per_cm": "96i", "that_mode_mostly_changes": ["O5–Sc6"], "free_energy_at_25_C_kJ_per_mol": {"ωB97M-V": -41.6, "PBE0-D3(BJ)": -24.0, "r²SCAN-D4": -56.4, "LC-ωPBE-D3(BJ)": -29.4, "ωB97M-V in C-PCM": -57.5}, "energy_without_thermal_terms_by_ωB97M-V_kJ_per_mol": -119.9, "centre": "Sc6", "centre's_charge": 1.34, "centre's_neighbours": [{"atoms": "Sc6–O5", "group": "OH(Sc), which leaves", "length_ang": 3.1, "bond_order": 0.07, "charge": -0.85, "hydrogen_bonds_accepted": 1}, {"atoms": "Sc6–O7", "group": "OH₂", "length_ang": 2.24, "bond_order": 0.3, "charge": -0.76, "hydrogen_bonds_accepted": 0, "angle_from_the_leaving_atom": 86}, {"atoms": "Sc6–O8", "group": "OH₂", "length_ang": 2.237, "bond_order": 0.29, "charge": -0.77, "hydrogen_bonds_accepted": 0, "angle_from_the_leaving_atom": 53}, {"atoms": "Sc6–O10", "group": "O(O)", "length_ang": 2.041, "bond_order": 0.5, "charge": -0.56, "hydrogen_bonds_accepted": 1, "angle_from_the_leaving_atom": 85}, {"atoms": "Sc6–O11", "group": "O(O)", "length_ang": 2.006, "bond_order": 0.59, "charge": -0.62, "hydrogen_bonds_accepted": 0, "angle_from_the_leaving_atom": 82}, {"atoms": "Sc6–O12", "group": "OH", "length_ang": 1.979, "bond_order": 0.77, "charge": -0.93, "hydrogen_bonds_accepted": 0, "angle_from_the_leaving_atom": 166}, {"atoms": "Sc6–O14", "group": "OH₂", "length_ang": 2.282, "bond_order": 0.27, "charge": -0.71, "hydrogen_bonds_accepted": 0, "angle_from_the_leaving_atom": 86}]}, "the products' complex"], "barrier_at_25_C_kJ_per_mol": {"ωB97M-V": 52.1, "PBE0-D3(BJ)": 52.2, "r²SCAN-D4": 48.4, "LC-ωPBE-D3(BJ)": 52.1, "ωB97M-V in C-PCM": 57.2}}, "net_reaction": {"about": "That bond's reaction with the neutral reagent, between separate molecules in the continuum with no explicit water, each at 1 mol/L but for water, which is pure. The form of [OH][Sc]([OH])(<-[OH2])[O][Sc]([OH])([OH])<-[OH2] that is used has OH(Sc) and OH(Sc)(Sc) in place of the named form's O(Sc)(Sc) and OH₂(Sc), since none was found that is clearly lower by ωB97M-V. Against eight measured equilibria, ωB97M-V's net reactions are 28 kJ/mol (109%) too favourable for the four in which HF replaces a borate's OH, and 6 (47%) off on average for the rest.", "smiles": "OO + [OH][Sc]([OH])(<-[OH2])[O][Sc]([OH])([OH])<-[OH2] >> O[O][Sc]([OH])([OH])<-[OH2] + [OH][Sc]([OH])([OH])<-[OH2]", "free_energy_at_25_C_kJ_per_mol": {"ωB97M-V": 21.9, "PBE0-D3(BJ)": 29.9, "r²SCAN-D4": 19.3, "LC-ωPBE-D3(BJ)": 30.0, "CCSD(T)": 21.9, "ωB97M-V in C-PCM": 26.6}, "energy_without_thermal_terms_by_ωB97M-V_kJ_per_mol": 30.1}, "other_saddles_or_held_points": {"about": "These are the structures' own B3LYP-D4 energies, with no thermal terms, above the reactants' complex. None is on the paths above.", "list": [{"between": ["the reactants' complex", "intermediate 2"], "is_a_saddle": true, "energy_kJ_per_mol": 45.9, "changing_bonds_ang": ["O–H 1.53", "Sc–O 2.82", "O–H 1.03"]}, {"between": ["the products' complex", "intermediate 1"], "is_a_saddle": true, "energy_kJ_per_mol": 49.6, "changing_bonds_ang": ["O–Sc 2.98"]}]}, "starts_in_the_search": 9682, "series": ["M(OH)₂(H₂O)–OM(OH)₂(H₂O), in which what changes is the element M", "Sc(OH)₂(H₂O)–OSc(OH)₂(H₂O) with each etchant"], "structures_ang": {"the separate cluster": ["O -1.717 0.065 -2.332", "Sc -1.413 0.875 -0.599", "O -2.883 1.906 0.095", "O 0.380 2.009 -0.676", "O -0.789 -0.572 0.709", "Sc 1.168 -1.219 0.883", "O 1.619 -1.503 2.767", "O 1.475 -2.840 -0.157", "O 2.131 0.388 0.133", "H -2.370 0.312 -3.000", "H -3.720 2.187 -0.300", "H 0.440 2.872 -0.238", "H 1.185 1.424 -0.358", "H 1.774 -2.362 3.184", "H 1.221 -3.002 -1.076", "H -1.407 -0.846 1.405", "H 2.907 0.306 -0.440"], "the reactants' complex": ["O 0.879 2.464 -0.702", "Sc -1.032 1.311 -0.473", "O -2.460 0.027 0.221", "O -1.914 2.049 -2.065", "O 0.066 -0.232 -1.388", "Sc 1.757 -1.136 -0.541", "O 1.346 -1.149 1.448", "O -0.112 1.036 1.578", "O -1.833 3.109 0.642", "O -1.022 -2.200 2.086", "O -1.638 -2.336 0.787", "O 3.252 -2.277 -1.158", "O 2.695 0.659 -0.699", "O 0.415 -2.952 -0.814", "H 0.940 2.965 -1.530", "H -3.301 -0.026 -0.254", "H -2.556 2.768 -2.132", "H 0.490 0.229 1.618", "H 2.030 -1.251 2.125", "H -0.774 0.897 2.272", "H -2.030 3.905 0.124", "H -1.364 3.417 1.435", "H -0.105 -1.850 1.869", "H 3.557 0.853 -0.305", "H 0.787 -3.808 -0.555", "H -1.982 -1.386 0.571", "H 1.675 1.816 -0.702", "H 3.162 -3.215 -1.372", "H -0.525 -0.864 -1.825", "H -0.404 -2.820 -0.260"], "saddle 1": ["O 0.637 2.624 -0.430", "Sc -1.203 1.321 -0.586", "O -2.521 -0.168 -0.161", "O -1.933 2.059 -2.245", "O 0.230 0.016 -1.394", "Sc 1.631 -1.074 -0.243", "O 1.999 0.729 0.708", "O -0.525 0.885 1.571", "O 1.016 -2.907 -1.447", "O -0.802 -1.948 1.875", "O -0.865 -2.059 0.429", "O 1.715 -2.160 1.489", "O 3.374 -1.182 -1.156", "O -2.240 2.981 0.526", "H 1.328 2.029 0.008", "H -3.177 -0.416 -0.827", "H -2.683 2.641 -2.420", "H -0.758 -0.021 1.866", "H 2.783 0.841 1.263", "H 0.470 0.870 1.511", "H 0.237 -3.327 -1.046", "H 1.665 -3.615 -1.587", "H 0.209 -2.055 1.968", "H 3.651 -1.967 -1.649", "H -3.053 3.357 0.153", "H -1.564 -1.353 0.182", "H 0.569 3.417 0.123", "H 2.344 -1.888 2.171", "H -0.128 -0.503 -2.129", "H -2.404 2.872 1.477"], "intermediate 1": ["O 2.659 1.299 -1.589", "Sc 1.884 -0.145 0.012", "O 1.105 -1.149 1.585", "O 2.963 -1.580 -0.820", "O 0.149 -0.199 -1.127", "Sc -1.869 0.133 -0.635", "O -2.412 1.076 -2.302", "O 3.740 0.589 1.072", "O -3.954 0.265 0.303", "O -1.797 -2.508 1.162", "O -1.429 -1.118 1.348", "O -2.462 -1.774 -1.187", "O -1.402 1.712 0.604", "O 1.112 1.722 0.973", "H 3.603 1.273 -1.812", "H 1.423 -2.033 1.815", "H 3.088 -2.453 -0.425", "H 4.442 -0.052 1.263", "H -2.308 2.033 -2.397", "H 3.636 1.123 1.876", "H -4.367 -0.582 0.534", "H -4.045 0.822 1.093", "H -2.126 -2.447 0.198", "H 2.189 1.300 -2.438", "H 1.473 2.562 0.655", "H -0.403 -1.163 1.473", "H 0.085 1.780 0.856", "H -3.374 -1.949 -1.454", "H 0.278 -0.424 -2.060", "H -1.882 1.885 1.425"], "saddle 2": ["O 3.114 1.522 -0.944", "Sc 1.882 0.376 0.106", "O 1.023 -1.247 1.171", "O 3.722 -0.260 1.297", "O 0.156 0.621 -1.063", "Sc -1.861 0.410 -0.568", "O -2.215 -1.094 -1.887", "O 2.504 -1.335 -1.312", "O -3.843 0.137 0.505", "O -1.588 -2.609 0.132", "O -1.361 -1.336 0.795", "O -2.660 1.927 -1.564", "O -1.327 1.513 1.274", "O 1.213 1.676 1.530", "H 3.568 -0.633 2.180", "H 1.406 -2.134 1.155", "H 4.435 0.389 1.405", "H 1.871 -2.063 -1.413", "H -3.081 -1.197 -2.306", "H 2.760 -1.086 -2.214", "H -4.654 0.356 0.019", "H -4.005 -0.726 0.918", "H -1.874 -2.273 -0.772", "H 4.006 1.350 -1.272", "H 1.507 2.598 1.498", "H -0.202 -1.330 0.989", "H -1.729 1.254 2.117", "H -2.770 2.820 -1.211", "H 0.322 0.753 -2.007", "H -0.317 1.620 1.441"], "intermediate 2": ["O 1.469 0.693 3.229", "Sc 1.217 0.648 1.275", "O 1.467 0.574 -0.966", "O 3.406 1.153 1.056", "O -0.679 -0.201 1.081", "Sc -2.055 0.106 -0.474", "O -3.271 0.486 -2.362", "O 0.503 2.529 0.989", "O -3.363 -1.236 0.177", "O -1.429 2.242 -0.680", "O -2.631 1.970 0.132", "O -0.649 -0.673 -1.800", "O 1.889 -1.509 1.161", "O 0.632 -2.782 -0.819", "H 2.008 0.096 3.764", "H 2.261 0.133 -1.301", "H 3.999 0.986 1.806", "H 0.263 3.067 1.757", "H -3.356 -0.242 -2.999", "H -4.168 0.841 -2.249", "H 3.911 0.930 0.259", "H -0.688 2.424 0.010", "H -4.221 -1.446 -0.214", "H 2.840 -1.683 1.089", "H 0.098 -2.039 -1.231", "H 0.677 0.092 -1.388", "H 1.450 -2.033 0.428", "H -0.795 -0.647 -2.756", "H -0.765 -1.068 1.505", "H -0.022 -3.411 -0.481"], "saddle 3": ["O -1.705 -0.502 -0.082", "Sc -0.596 1.140 -1.191", "O -0.295 -0.539 -2.695", "O -2.672 1.323 -2.090", "O 1.251 0.575 -0.542", "Sc 1.203 -0.575 2.239", "O 1.940 -1.042 3.977", "O -1.004 2.199 0.510", "O -0.166 2.585 -2.484", "O -0.814 -0.331 2.434", "O -0.238 1.018 2.574", "O 1.374 -2.187 1.057", "O -0.203 -2.618 -0.991", "O 2.673 0.842 1.490", "H -1.370 -1.381 -0.373", "H -0.223 -1.412 -2.228", "H -3.301 0.592 -1.977", "H -0.561 1.544 1.710", "H -2.765 1.619 -3.009", "H -0.799 3.143 0.544", "H 0.745 2.886 -2.606", "H -0.370 -3.564 -1.110", "H 1.720 -0.075 -1.085", "H 2.204 0.925 0.572", "H -1.457 -0.450 0.884", "H 1.789 -2.993 1.396", "H -0.976 -0.649 -3.376", "H 1.462 -1.273 4.785", "H 0.441 -2.524 -0.217", "H 2.714 1.725 1.888"], "the products' complex": ["O 0.315 0.319 -3.720", "Sc -0.141 -0.456 -1.923", "O -0.864 -1.707 -0.422", "O 1.664 -0.068 -1.015", "O -1.133 1.137 -1.077", "Sc 0.388 0.673 2.564", "O -1.328 1.273 1.409", "O -0.063 -1.307 1.888", "O -2.052 -1.188 -3.009", "O 2.331 0.677 2.058", "O 1.673 1.427 0.973", "O 0.719 -2.445 -2.754", "O 0.363 2.815 3.273", "O 0.267 0.161 4.461", "H -0.092 0.093 -4.566", "H -1.156 -2.618 -0.560", "H 2.467 0.022 -1.545", "H -0.406 -1.512 0.896", "H -2.206 0.953 1.662", "H 0.540 -2.022 2.140", "H -2.369 -0.643 -3.746", "H -2.830 -1.354 -2.454", "H -0.997 2.020 -1.449", "H 0.894 3.037 4.055", "H 1.447 -2.364 -3.391", "H 1.023 -3.088 -2.094", "H 0.554 3.506 2.618", "H -1.267 1.226 0.354", "H 1.705 0.783 0.130", "H 0.554 0.650 5.243"], "saddle 4": ["O -0.427 -1.876 1.478", "Sc -0.866 0.049 1.926", "O -2.782 -0.496 3.008", "O 0.039 0.234 3.662", "O 0.568 0.768 0.587", "Sc 0.891 0.226 -1.416", "O 1.082 -1.783 -0.572", "O 1.292 -0.754 -3.327", "O -2.351 0.169 0.273", "O 2.073 1.769 -1.937", "O 3.033 0.752 -1.459", "O 3.701 -0.373 -3.562", "O -1.537 2.216 2.223", "O -1.034 0.596 -1.887", "H -0.144 -2.493 2.167", "H -3.449 -1.008 2.524", "H -0.082 0.908 4.342", "H 2.366 -0.646 -3.544", "H 0.966 -2.553 -1.149", "H 1.053 -1.686 -3.443", "H -3.117 0.757 0.348", "H -1.436 0.390 -2.742", "H 0.918 1.643 0.811", "H -1.916 0.356 -0.634", "H 3.429 0.327 -2.369", "H 3.889 0.253 -4.277", "H -2.286 2.557 1.707", "H 0.492 -1.920 0.261", "H -1.668 2.542 3.127", "H -2.696 -0.925 3.875"], "intermediate 3": ["O -0.264 0.666 3.452", "Sc 0.385 0.753 1.596", "O 1.655 0.826 -0.232", "O 2.153 1.929 2.393", "O -1.013 -0.490 0.662", "Sc -1.516 -0.535 -1.380", "O -2.431 -0.045 -3.404", "O -0.545 2.421 0.873", "O -2.051 1.569 -1.005", "O 0.108 -1.538 -2.057", "O 0.330 -0.076 -2.205", "O -2.897 -1.967 -1.224", "O 1.647 -1.091 1.910", "O 1.783 -2.544 -0.300", "H 0.200 0.832 4.283", "H 1.163 0.430 -1.053", "H 2.929 2.053 1.824", "H -1.033 2.978 1.496", "H -1.845 0.324 -4.084", "H -2.943 -0.742 -3.845", "H 2.501 1.699 3.269", "H -1.474 1.993 -0.263", "H -2.055 2.186 -1.752", "H 1.726 -1.668 1.092", "H 1.161 -2.134 -0.983", "H 2.517 0.386 -0.192", "H 1.367 -1.676 2.630", "H -3.150 -2.645 -1.864", "H -1.068 -1.368 1.068", "H 2.661 -2.529 -0.708"], "saddle 5": ["O -0.025 -1.747 -1.133", "Sc -1.743 -0.551 -0.433", "O -2.031 -0.373 -2.714", "O -1.271 -0.971 1.500", "O -0.625 1.145 -0.502", "Sc 2.162 0.753 0.796", "O 1.091 -0.466 2.340", "O 0.558 2.164 1.461", "O -3.567 0.206 -0.212", "O 2.214 -1.000 -0.248", "O 2.650 0.160 -1.058", "O 3.752 0.796 1.973", "O -2.802 -2.561 -0.725", "O 2.720 2.754 -0.148", "H 0.908 -1.452 -0.775", "H -2.539 0.388 -3.037", "H -1.940 -0.845 2.188", "H -0.079 1.877 0.705", "H 0.132 -0.693 2.042", "H 0.120 1.929 2.293", "H -4.391 -0.300 -0.215", "H -2.317 -3.324 -1.078", "H -0.504 1.634 -1.328", "H 3.510 2.758 -0.712", "H -0.035 -2.714 -1.131", "H 4.593 1.165 1.673", "H -1.228 -0.402 -3.259", "H 1.521 -1.317 2.516", "H -3.642 -2.540 -1.209", "H 2.806 3.527 0.433"]}, "run_times": ["search by a learned potential (OrbMol-v2) plus a model of solvation (30 atoms): 865 s on 32 vCPUs (AMD EPYC).", "convergence of saddles, with the descents to their ends, by B3LYP-D4 in C-PCM water, in PySCF, 18 runs (30 atoms): 673 to 4,555 s each on 16 vCPUs (AMD EPYC, Intel Xeon).", "relaxation of the lowest candidates by B3LYP-D4 in C-PCM water, in PySCF, 11 runs (30 atoms): 341 to 1,169 s each on 16 vCPUs (AMD EPYC, Intel Xeon).", "search by a learned potential (OrbMol-v2) plus a model of solvation, 8 runs (11 to 30 atoms): 74 to 2,540 s each on 16 vCPUs (AMD EPYC, Intel Xeon).", "vibrations by B3LYP-D4 in C-PCM water, in PySCF, 11 runs (30 atoms): 971 to 2,564 s each on 32 vCPUs (AMD EPYC, Intel Xeon).", "def2-TZVPD single points in PySCF, in four functionals in SMD water, and in ωB97M-V also in C-PCM and a vacuum, 24 runs (30 atoms): 969 to 1,987 s each on 8 vCPUs (AMD EPYC, Intel Xeon).", "relaxation of the lowest candidates by B3LYP-D4 in C-PCM water, in PySCF, 2 runs (17 atoms): 308 to 338 s each on 8 vCPUs (AMD EPYC).", "vibrations by B3LYP-D4 in C-PCM water, in PySCF, 2 runs (17 atoms): 398 to 406 s each on 16 vCPUs (AMD EPYC).", "def2-TZVPD single points in PySCF, in four functionals in SMD water, and in ωB97M-V also in C-PCM and a vacuum, 6 runs (4 to 17 atoms): 22 to 538 s each on 4 vCPUs (AMD EPYC, Intel Xeon).", "relaxation of the lowest candidates by B3LYP-D4 in C-PCM water, in PySCF, 4 runs (4 to 13 atoms): 19 to 231 s each on 4 vCPUs (AMD EPYC).", "vibrations by B3LYP-D4 in C-PCM water, in PySCF, 4 runs (4 to 13 atoms): 13 to 220 s each on 4 vCPUs (AMD EPYC, Intel Xeon).", "search by a learned potential (OrbMol-v2) plus a model of solvation, 2 runs (4 to 10 atoms): 60 to 258 s each on 4 vCPUs (AMD EPYC)."]}